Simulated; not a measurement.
{"defect": "Al in place of Si", "place": "2.1 Å from the electrode's outer plane at interface 1", "stack": "amorphous SiO₂ between TiN(001) electrodes with 1.7 more O per nm²", "series": ["Al in place of the oxide's cation, in a stack of amorphous SiO₂ between TiN(001) electrodes with 1.7 more O per nm², by its depth", "Impurities in place of the oxide's cation at interface 1, in a stack of amorphous SiO₂ between TiN(001) electrodes with 1.7 more O per nm², by the element", "Al in place of the oxide's cation at the interface, for amorphous SiO₂ between electrodes, by the electrode"], "model": "The clean cell has 266 atoms and an area of 116 Å², with sides of 10.8 and 10.8 Å. It repeats the electrode and the oxide with no vacuum, so it's a shorted capacitor with two interfaces, whose outer planes of metal are 20.8 Å apart. The electrode is 5 atomic planes of rock-salt TiN(001). It has r²SCAN's lattice. The oxide has 2 O atoms beyond its formula for each interface. The learned potential PET-MAD melted the oxide and cooled it over 19 ps to its bulk's density, with springs that kept the electrode whole, the silica fully bonded and the layers from mixing. r²SCAN took the lowest of 2 such stacks, tried 14 local disturbances on it (none of the last round lowered it by over 0.06 eV), and relaxed its atoms and period. It is one model, and a real interface has many structures. A barrier comes from a straight line through the oxide's inner potentials, extended towards the metal, though in a glass they can bend. ", "method": "Plane-wave PAW DFT, with waves that fade out about a cutoff of 510 eV and end at 561, a shifted 2×2×1 k-mesh and 0.2 eV of Gaussian smearing, extrapolated to none. The meta-GGA r²SCAN relaxed all the atoms. The screened hybrid HSE06, the meta-GGA LAK and the GGA PBEsol are single points on its structures. Each functional's last run had a search for lower electronic states, and a free spin unless a note says otherwise. A hybrid gives the oxide the widest gap of these, and is the least suited to the metal. The learned potential PET-MAD relaxed 15 starts at this site. r²SCAN relaxed 3 of the resulting forms. Before r²SCAN's lowest form was chosen, another learned potential relaxed 64 distortions of the best so far, which gave no new form to try. The lattice is the clean stack's. Every formation energy includes r²SCAN's step to a 4×4×1 mesh, which is −0.01 eV. The oxide's band edges are its bulk's in the same functional, lined up by the potential at its inner atoms. A glass's lie in the tails of its bands. The cell is neutral, so any charge on the defect comes from the electrodes, whose Fermi level sets it. Every value is for this cell's 8.6 × 10¹³ defects per cm², with no correction to a lone defect. Inside the oxide that density favours smaller charges, lowers a positive defect's levels and raises a negative one's. No value has vibrations or temperature.", "known_errors": "Against 10 measured barriers for electrons, in stacks with stoichiometric interfaces, HSE06 was 1.34 eV off on average (42% of their size), mostly too low. That failed our check, as it did no better between like cases than predicting no change. Against 8 measured barriers for electrons, in stacks with oxidised interfaces, HSE06 was 0.80 eV off on average (25% of their size), mostly too low. That failed our check, as it did no better between like cases than predicting no change. A defect's shift of the barrier had the measured sign in 9 of 9 cases in HSE06, as a median over sites, though 7 of those medians were under 0.1 eV. No formation energy or size of a shift was checked. Where this model's barriers differ from a real gate's, a defect inside the oxide can take another charge there, and its energy differs by about its charge times that. In r²SCAN, doubling the cell's area (at one k-point) lowered the formation energies of charged defects inside the oxide by 0.07 to 0.21 eV in HfO₂ (four cases, averaging 3.5% of their mean size) and by 0.4 to 0.5 eV in SiO₂ (three, 23%). It moved two in amorphous Al₂O₃ by −0.1 and +0.7 eV, the second of which had rebuilt the small cell's glass, and two at an interface by up to 0.06 eV. A harder search, from other random starts, agreed within 0.02 eV in 22 of 23 sampled cases, and lowered one O vacancy in a glass by 1.4 eV (23%). Both used only PET-MAD. Further starts from another learned potential lowered 5 of 50 cases by over 0.1 eV, by a median of 0.4 eV (19%) and up to 4.8, and the method says whether this case had those. No search annealed, so a lower form can still be missed, above all in a glass.", "conventions": "A formation energy exchanges atoms with fcc Al and Si. A solid element has its r²SCAN structure and no spin, and a hybrid's energy for a metal is a doubtful zero. Edges and peaks count from the Fermi level, and the near atoms' places from the defect, with z rising through the oxide from interface 1 to 2. The barrier runs from the Fermi level to the oxide's conduction edge. The bands' shift fades towards a far electrode because the two are shorted. The barrier's shift follows that of the bands back to the nearer interface, and a positive one raises the electrode's effective work function. A peak is one in the density of Kohn–Sham states on the oxide's atoms near the defect, between −5 and +2.8 eV, and isn't a charge transition level. An orbital of both spins that lay wholly on those atoms would count as two states.", "the_site_in_the_clean_stack_in_r²SCAN": [{"atom": "Si259", "bonds_angstrom": ["O 1.61", "O 1.64", "O 1.68", "N 1.71"], "bader_charge": 3.28}], "formation_energy_eV": {"HSE06": -1.43, "LAK": -1.66, "r²SCAN": -1.48, "PBEsol": -1.1}, "electron_barrier_of_the_clean_interface_eV": {"HSE06": 2.65, "LAK": 2.2, "r²SCAN": 2.47, "PBEsol": 2.19}, "shift_of_that_barrier_eV": {"HSE06": 0.31, "LAK": 0.31, "r²SCAN": 0.3, "PBEsol": 0.28}, "agreement_of_the_functionals": {"formation_energy": "the same sign in all, with a spread of 0.56 eV, or 40% of its mean size", "shift_of_the_barrier": "the same sign in all, with a spread of 0.03 eV, or 10% of its mean size"}, "relaxed_structure": {"r²SCAN": {"bonds_angstrom": {"Al267": {"O142": 1.71, "O241": 1.75, "O236": 1.79, "N112": 1.94}}, "largest_move_of_a_host_atom_angstrom": {"within 5 Å": 0.24, "beyond": 0.06}, "near_atoms_angstrom": {"Al267": [0.0, 0.0, 0.0], "O142": [-0.49, 0.53, 1.55], "O241": [1.61, 0.68, -0.15], "O236": [0.1, -1.78, -0.02], "N112": [-0.5, 0.33, -1.84], "Si239": [-0.44, 2.14, 1.61], "O208": [-0.95, 2.56, 0.1], "Ti123": [-0.08, -1.82, -2.17], "Ti116": [1.65, 0.8, -2.21], "Si164": [1.08, -2.55, 1.03], "O202": [1.83, -1.42, 1.86], "N111": [2.05, -1.28, -2.14], "Si185": [3.03, 1.0, 0.58], "Ti117": [-0.95, 2.57, -1.77], "Ti124": [-2.58, -0.04, -2.22], "O138": [1.03, 2.86, 1.81], "N120": [-2.12, -2.1, -2.15]}}}, "electrons": {"HSE06": {"oxide_edges_nearest_the_defect_in_the_clean_stack_eV": {"valence": -4.82, "conduction": 2.66}, "those_edges_as_the_layer_of_defects_shifts_them_eV": {"valence": -4.6, "conduction": 2.87}, "peaks_that_it_adds_in_that_gap": "none found", "bader_electrons_gained_by_the_electrode": -0.58, "bader_charges": {"Al267": 2.55, "O142": -1.66, "O241": -1.65, "O236": -1.66, "N112": -2.04}, "their_changes_from_the_clean_stack": {"O142": 0.0, "O241": 0.03, "O236": 0.01, "N112": 0.09}, "spin_on_the_near_atoms_muB": 0.0, "shift_of_the_oxide's_bands_eV_by_distance_from_that_interface": {"5 Å": 0.21, "9 Å": 0.18, "12 Å": 0.13, "14 Å": 0.09, "17 Å": 0.03}}, "LAK": {"oxide_edges_nearest_the_defect_in_the_clean_stack_eV": {"valence": -4.02, "conduction": 2.2}, "those_edges_as_the_layer_of_defects_shifts_them_eV": {"valence": -3.8, "conduction": 2.42}, "peaks_that_it_adds_in_that_gap": "none found", "bader_electrons_gained_by_the_electrode": -0.59, "bader_charges": {"Al267": 2.57, "O142": -1.68, "O241": -1.66, "O236": -1.67, "N112": -2.05}, "their_changes_from_the_clean_stack": {"O142": 0.0, "O241": 0.03, "O236": 0.02, "N112": 0.1}, "spin_on_the_near_atoms_muB": 0.0, "shift_of_the_oxide's_bands_eV_by_distance_from_that_interface": {"5 Å": 0.21, "9 Å": 0.18, "12 Å": 0.13, "14 Å": 0.09, "17 Å": 0.03}}, "r²SCAN": {"oxide_edges_nearest_the_defect_in_the_clean_stack_eV": {"valence": -3.89, "conduction": 2.47}, "those_edges_as_the_layer_of_defects_shifts_them_eV": {"valence": -3.68, "conduction": 2.69}, "peaks_that_it_adds_in_that_gap": "none found", "bader_electrons_gained_by_the_electrode": -0.57, "bader_charges": {"Al267": 2.56, "O142": -1.67, "O241": -1.65, "O236": -1.66, "N112": -2.01}, "their_changes_from_the_clean_stack": {"O142": 0.0, "O241": 0.03, "O236": 0.02, "N112": 0.1}, "spin_on_the_near_atoms_muB": 0.0, "shift_of_the_oxide's_bands_eV_by_distance_from_that_interface": {"5 Å": 0.21, "9 Å": 0.17, "12 Å": 0.13, "14 Å": 0.09, "17 Å": 0.03}}, "PBEsol": {"oxide_edges_nearest_the_defect_in_the_clean_stack_eV": {"valence": -3.44, "conduction": 2.19}, "those_edges_as_the_layer_of_defects_shifts_them_eV": {"valence": -3.25, "conduction": 2.38}, "peaks_that_it_adds_in_that_gap": "none found", "bader_electrons_gained_by_the_electrode": -0.52, "bader_charges": {"Al267": 2.5, "O142": -1.62, "O241": -1.61, "O236": -1.61, "N112": -1.92}, "their_changes_from_the_clean_stack": {"O142": 0.0, "O241": 0.03, "O236": 0.01, "N112": 0.09}, "spin_on_the_near_atoms_muB": 0.0, "shift_of_the_oxide's_bands_eV_by_distance_from_that_interface": {"5 Å": 0.19, "9 Å": 0.16, "12 Å": 0.12, "14 Å": 0.08, "17 Å": 0.03}}}, "run_times": ["search of the defect's forms with the learned potential PET-MAD (266 atoms): 174 s on 16 vCPUs (AMD EPYC).", "relaxation with r²SCAN, 4 runs (266 atoms): 79 to 826 s each on 16 vCPUs (AMD EPYC, Intel Xeon).", "single point with r²SCAN, 3 runs (266 atoms): 369 to 914 s each on 16 vCPUs (AMD EPYC, AMD EPYC 9755).", "relaxations with a learned potential, and not DFT (266 atoms): 10 s on one shared H100.", "single point with r²SCAN (266 atoms): 37 s on one H100.", "single point with HSE06 (266 atoms): 231 s on one H200.", "single point with HSE06 (266 atoms): 204 s on one H100.", "single point with LAK, 2 runs (266 atoms): 733 to 2,705 s each on 16 vCPUs (AMD EPYC, AMD EPYC 9755).", "single point with PBEsol, 2 runs (266 atoms): 420 to 2,125 s each on 16 vCPUs (AMD EPYC, Intel Xeon)."]}